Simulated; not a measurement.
{"formula": "La2Ru2Al3", "space_group": "C2/m", "property": "Mössbauer parameters", "of": {"nucleus": "99Ru"}, "method": {"name": "r²SCAN", "program": "dft", "known_error": "In our tests its isomer shifts missed 11 measured ones by 0.06 mm/s on average, of a range of 1.9."}, "notes": ["The parameters are for atoms at rest. Velocities are for the γ ray of 89.4 keV. The coupling is eQVzz, for the excited level's tabulated quadrupole moment Q of +231 mb (Stone, IAEA, INDC(NDS)-0833, 2021).", "The isomer shift is against Ru metal, from the density at the nucleus by a straight line that is fitted to the measured shifts of 11 sites. Four of those are complex ions, which we calculated in salts of our own choice. We haven't compared this nucleus's calculated couplings with measured ones.", "Where the asymmetry is near 1, the signs and Vzz's axis say little."], "structure": {"cell": {"a": 10.575, "b": 4.082, "c": 7.559, "beta": 116.91}, "sites": [["La", "4i", 0.3613, 0, 0.2416], ["Ru", "4i", 0.3774, 0, 0.79], ["Al", "2a", 0, 0, 0], ["Al", "4i", 0.1515, 0, 0.4358]], "relaxed_in": "r²SCAN", "starting_structure": "a calculated one from the Alexandria database"}, "values": {"sites": {"Ru": {"isomer_shift_mm_per_s": -0.12, "quadrupole_coupling_mm_per_s": 0.97, "Vzz_1e21_V_per_m2": 12.5, "asymmetry": 0.98}}}, "ground_state": {"method": "r²SCAN", "program": "dft", "energy_above_hull_meV_per_atom": 29, "magnetic_order": "none"}, "notes_on_the_results": {"notes": ["At Ru the asymmetry is so near 1 that the quadrupole coupling and Vzz have no sign.", "By Löwdin's projections, Ru's d orbitals hold 7.61 electrons, and dxy + dx²−y² − (dxz + dyz)/2 − dz² is +0.08, with z along the axis of Vzz. These counts move charge from anions to cations, so they compare only between sites with like neighbours, and to about 0.03 electron. A positive imbalance makes Vzz more positive, but uneven p orbitals, which aren't counted, often outweigh it."]}, "run_times": {"this_property": ["r²SCAN single point with electric field gradients, 2 runs (7 atoms): 12 s (1,323 k-points) and 23 s (2,916 k-points) on 16 vCPUs (AMD EPYC).", "r²SCAN single point (7 atoms, 672 k-points): 11 s on 16 vCPUs (AMD EPYC).", "Together these used 12 vCPU-minutes."]}}